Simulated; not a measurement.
{"formula": "EuZrS3", "space_group": "Pnma", "property": "orbital make-up of the electronic states", "method": {"name": "r²SCAN, with Löwdin's projections of the states", "program": "our DFT code", "known_error": "In our tests on 61 crystals, our DFT code and VASP agreed within 0.05 eV on a centre and 1 point on a share nine times in ten, but another choice of orbitals often changes a share by 10 to 60% of itself, and typically moves a centre by 0.1 eV, or by 0.3 for an early metal's d and 0.7 for a metal's p."}, "notes": ["Our DFT code projects the states on free atoms' orbitals, made orthogonal by Löwdin's method, and our own script averages over energy, so counts and shares are approximate.", "A shell's centre is the mean energy of the middle 80% of its filled states, over all its element's atoms, and its marks are the means around their 10% and 90% points. Its count includes its share of the bonds, so a formally empty shell has one too.", "The shares of the highest filled and the lowest empty state are means over any states that are degenerate with them. Those within 0.3 eV can differ, since a flatter band nearby can outweigh that state.", "The rest of the states lies in shells that aren't named, such as most elements' outer s, or in no orbital, as between the atoms. Most metals' empty p shells aren't projected on, so their neighbours' counts and shares take in part of that weight.", "The d shell of Eu is wide enough to take in part of the neighbours' states, so its weight in the filled states can be too high.", "These states are calculated without spin–orbit coupling, which would split Eu 4f.", "The remaining notes are on the crystal's structure and ground state.", "r²SCAN can make the volume of a compound of divalent Eu 5% too small.", "r²SCAN puts europium's filled 4f states too high, so the real gap may be much wider than r²SCAN's.", "r²SCAN can choose the wrong magnetic order, or give one to a crystal that really has none."], "caution": "The crystal's structure or ground state is in some doubt; see the notes after the results.", "structure": {"cell": {"a": 7.153, "b": 9.689, "c": 6.621}, "sites": [["Eu", "4c", 0.0924, 0.25, 0.4674], ["Zr", "4a", 0, 0, 0], ["S", "4c", 0.4733, 0.25, 0.6141], ["S", "8d", 0.192, 0.5571, 0.6837]], "relaxed_in": "r²SCAN", "starting_structure": "a calculated one from the Materials Project"}, "values": {"filled_shells": {"Eu 5d": {"electrons_per_atom": 1.4, "centre_eV": null, "lower_mark_eV": null, "upper_mark_eV": -2.5}, "Eu 4f": {"electrons_per_atom": 6.8, "centre_eV": -0.13, "lower_mark_eV": -0.2, "upper_mark_eV": 0.0}, "Zr 4d": {"electrons_per_atom": 2.6, "centre_eV": null, "lower_mark_eV": null, "upper_mark_eV": -2.0}, "S 3p": {"electrons_per_atom": 4.7, "centre_eV": -3.63, "lower_mark_eV": -5.2, "upper_mark_eV": -2.3}}, "shares_within_0.3_eV_of_the_valence_band_top_percent": {"Eu 4f": 96, "Zr 4d": 2, "S 3p": 1}, "shares_within_0.3_eV_of_the_conduction_band_bottom_percent": {"Zr 4d": 67, "Eu 4f": 21, "S 3p": 5, "Eu 5d": 3, "the rest": 3}, "shares_of_the_highest_filled_state_percent": {"Eu 4f": 96, "Zr 4d": 2, "S 3p": 2}, "shares_of_the_lowest_empty_state_percent": {"Zr 4d": 68, "Eu 4f": 25, "Eu 5d": 4, "S 3p": 1, "the rest": 3}}, "ground_state": {"method": "r²SCAN", "program": "our DFT code", "energy_above_hull_meV_per_atom": 0, "magnetic_order": "antiferromagnetic", "kind_of_order_is_decided_in_this_method": false}, "notes_on_the_results": {"notes": ["Part of Eu 5d lies far down, among the s bands, which pull its lower mark down to −13.4 eV, and can pull its centre too, which comes out at −5.65 eV, so neither is given as a value.", "Part of Zr 4d lies far down, among the s bands, which pull its lower mark down to −10.7 eV, and can pull its centre too, which comes out at −4.60 eV, so neither is given as a value.", "Energies are from the valence-band top, and states are counted down to −12 eV, or −17 for Eu 5d, Zr 4d and S 3p. A shell may have gaps between its marks, so its centre is a mean and needn't be a level. Weight in a distant band can pull a mark far out, and the centre too.", "The remaining notes are on the crystal's structure and ground state.", "The magnetic order is undecided, since the lowest states are too close to rank with confidence."]}, "run_times": {"this_property": ["Our DFT code, r²SCAN single point with density of states (20 atoms, 120 k-points, 432-point k-mesh for the density of states, spin-polarised): 5.1 min on 16 vCPUs (AMD EPYC)."]}}